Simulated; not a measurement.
{"formula": "TlPHSe3", "space_group": "C2/m", "property": "Bader charges", "method": {"name": "r²SCAN+rVV10, with Bader's analysis of the density", "program": "our DFT code", "known_error": "In our tests on over 100 crystals, our DFT code's and VASP's mean charges of an element differed by 0.01 e in the median, and by about 0.3 e at most, in perchlorates, where our DFT code's match a calculation with all the electrons."}, "notes": ["Sites are numbered by element in the order of the structure's list, and are given only where an element's atoms differ by 0.05 e or more.", "A Bader charge is not an oxidation state: in a salt it's usually smaller, and in an alloy it also counts how the atoms share the space.", "Our own script averages the atoms' charges, and gives any maximum of the density on a bond between two like atoms of a non-metal or metalloid to those atoms.", "The values leave out spin–orbit coupling.", "The remaining notes are on the crystal's structure and ground state.", "Without spin–orbit coupling, a narrow gap in r²SCAN+rVV10 of a compound of Sb, Te, Hg or Tl can be too wide as well as too narrow."], "structure": {"cell": {"a": 12.255, "b": 7.271, "c": 6.881, "beta": 107.84}, "sites": [["Tl", "4i", 0.2055, 0, 0.7095], ["P", "4i", 0.4745, 0, 0.3272], ["H", "4g", 0, 0.2641, 0], ["Se", "4i", 0.2916, 0, 0.2039], ["Se", "8j", 0.0614, 0.2497, 0.2672]], "relaxed_in": "r²SCAN+rVV10", "starting_structure": "a calculated one from the Alexandria database"}, "values": {"mean_charges_e": {"Tl": 0.63, "P": 0.45, "H": 0.14, "Se": -0.4}, "charges_of_unlike_sites_e": {"Se1": -0.47, "Se2": -0.37}, "mean_basin_volumes_Å3": {"Tl": 31.5, "P": 14.8, "H": 4.9, "Se": 31.6}}, "ground_state": {"method": "r²SCAN+rVV10", "program": "our DFT code", "energy_above_hull_meV_per_atom": 13, "magnetic_order": "none"}, "run_times": {"this_property": ["Our DFT code, r²SCAN+rVV10 single point with Bader charges (12 atoms, 135 k-points): 12 s on 16 vCPUs (Intel Xeon)."]}}